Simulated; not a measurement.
{"formula": "RbC10", "space_group": "Im-3", "property": "Bader charges", "method": {"name": "r²SCAN, with Bader's analysis of the density", "program": "our DFT code", "known_error": "In our tests on over 100 crystals, our DFT code's and VASP's mean charges of an element differed by 0.01 e in the median, and by about 0.3 e at most, in perchlorates, where our DFT code's match a calculation with all the electrons."}, "notes": ["Sites are numbered by element in the order of the structure's list, and are given only where an element's atoms differ by 0.05 e or more.", "A Bader charge is not an oxidation state: in a salt it's usually smaller, and in an alloy it also counts how the atoms share the space.", "Our own script averages the atoms' charges, and gives any maximum of the density on a bond between two like atoms of a non-metal or metalloid to those atoms."], "values": {"mean_charges_e": {"Rb": 0.83, "C": -0.08}, "charges_of_unlike_sites_e": {"C1": -0.12, "C2": -0.07, "C3": -0.07}, "mean_basin_volumes_Å3": {"Rb": 27.8, "C": 9.9}}, "structure": {"cell": {"a": 11.581}, "sites": [["Rb", "12e", 0.2199, 0, 0.5], ["C", "24g", 0, 0.0615, 0.301], ["C", "48h", 0.0621, 0.2237, 0.1995], ["C", "48h", 0.1007, 0.1235, 0.262]], "relaxed_in": "r²SCAN", "starting_structure": "a measured one from the Crystallography Open Database"}, "ground_state": {"method": "r²SCAN", "program": "our DFT code", "energy_above_hull_meV_per_atom": 248, "magnetic_order": "none"}, "notes_on_the_results": {"notes": ["The remaining notes are on the crystal's structure and ground state.", "At its size, the gap in r²SCAN is typically 20 to 40% too narrow, by our tests, and can be under half the real one."]}, "run_times": {"this_property": ["Our DFT code, r²SCAN single point with Bader charges (66 atoms, 4×4×4 k-mesh): 43 s on 16 vCPUs (Intel Xeon)."]}}